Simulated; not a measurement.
{"formula": "CaZr4(PO4)6", "space_group": "R-3", "property": "lattice thermal conductivity", "of": {"temperature_K": 300}, "method": {"name": "the phonons' Boltzmann equation with three-phonon, four-phonon and isotope scattering, and wave-like tunnelling between branches, on forces from r²SCAN", "program": "The DFT code, and phono3py 4.13, with our own scripts for the force constants, the four-phonon rates and the isotopes' scattering", "known_error": "In our test of r²SCAN near 300 K on 44 crystals that are bonded in three dimensions, it lay typically 13% above single crystals' measured values and 50% above polycrystals', and one in ten was off by a factor of 2. Our first tests had four-phonon rates from the quartic constants alone. With this record's method, on r²SCAN's or r²SCAN+rVV10's forces from the DFT code, 68 crystals' conductivities near 300 K lay a median of 12% above their measured values, and missed them by a factor of 1.3 on average. Most of those have no molecular ion."}, "notes": ["The crystal is taken as perfectly ordered, and any mixing of its elements on one kind of site, as in a solid solution, would usually lower the conductivity, and greatly if their masses differ widely.", "The conductivity is a mean over directions, for the perfect lattice as it is at 0 K, whether or not that survives to this temperature.", "The force constants were fitted to the forces in 48 randomly displaced supercells, with Born charges found by perturbation theory with r²SCAN.", "The strongest bonds set the cubic forces' share, which says little of a loosely held atom.", "The carriers' medians are weighted by the heat that each mode carries, and that of the free path needn't be the product of the other two. These medians follow whichever modes still carry the heat, so more scattering can raise them.", "Branches are counted from the lowest at each wavevector.", "The phonons' mesh has 225 wavevectors, and a listed mode's share of the heat is that of all its equivalent wavevectors together. The modes nearest Γ also stand for the longer waves that the mesh misses, so their shares, and those of the lowest frequencies, depend on the mesh.", "Tunnelling between branches is in the conductivity, and is left out of the shares of the heat and of the medians.", "The grains' walls are taken to scatter every phonon. The values by axis within one grain have the bulk crystal's tunnelling.", "An element's sites are numbered in the order in which the structure lists them.", "Wavevectors q are in the reciprocal axes of the conventional cell.", "The remaining notes are on the crystal's structure and ground state.", "The gap in r²SCAN is typically 20 to 30% too narrow, by our tests."], "structure": {"cell": {"a": 8.857, "c": 22.641}, "sites": [["Ca", "3a", 0, 0, 0], ["Zr", "6c", 0, 0, 0.1485], ["Zr", "6c", 0, 0, 0.3613], ["P", "18f", 0.0109, 0.293, 0.7469], ["O", "18f", 0.0086, 0.1964, 0.8036], ["O", "18f", 0.0131, 0.8302, 0.917], ["O", "18f", 0.0406, 0.2132, 0.4096], ["O", "18f", 0.042, 0.2088, 0.6932]], "relaxed_in": "r²SCAN", "starting_structure": "a calculated one from the Materials Project"}, "values": {"conductivity_W_per_m_K": null, "conductivity_by_axis_W_per_m_K": {"a": null, "b": null, "c": 1.3}, "isotopically_pure_conductivity_W_per_m_K": null, "conductivity_in_100_nm_grains_W_per_m_K": 1.4, "conductivity_by_axis_within_one_100_nm_grain_W_per_m_K": {"a": null, "b": null, "c": 1.1}, "frequency_below_which_heat_is_carried_in_100_nm_grains_cm-1": {"50%": 73, "90%": 251}, "percent_of_heat_by_the_lowest_three_branches_in_100_nm_grains": 43, "lattice_thermal_diffusivity_mm2_per_s": null, "isochoric_heat_capacity_MJ_per_m3_K": 1.86, "heat_carriers": null, "frequency_below_which_heat_is_carried_cm-1": {"50%": 60, "90%": 213}, "percent_of_heat_by_frequency_cm-1": {"0 to 50": 43, "50 to 100": 27, "100 to 150": 13, "150 to 200": 7, "200 to 250": 2, "250 to 300": 2, "300 to 350": 1, "350 to 400": 3, "over 400": 2}, "percent_of_heat_by_branch": {"1": 23, "2": 19, "3": 9, "4": 5, "5": 4, "6": 2, "7 to 105": 38}, "modes_that_carry_the_most_heat": [{"branch": 1, "at": "q = (1/5, 0, 0)", "equivalent_wavevectors": 6, "frequency_cm-1": 34, "speed_km_per_s": 3.9, "lifetime_ps": 13, "percent_of_heat": 8.5}, {"branch": 2, "at": "q = (1/5, 0, 0)", "equivalent_wavevectors": 6, "frequency_cm-1": 35, "speed_km_per_s": 3.6, "lifetime_ps": 8.8, "percent_of_heat": 4.9}, {"branch": 2, "at": "q = (0, 1/5, 1/3)", "equivalent_wavevectors": 6, "frequency_cm-1": 35, "speed_km_per_s": 3.2, "lifetime_ps": 13, "percent_of_heat": 4.6}, {"branch": 2, "at": "q = (1/5, 0, 1/3)", "equivalent_wavevectors": 6, "frequency_cm-1": 42, "speed_km_per_s": 3.8, "lifetime_ps": 7.8, "percent_of_heat": 4.0}, {"branch": 1, "at": "q = (0, 1/5, 1/3)", "equivalent_wavevectors": 6, "frequency_cm-1": 33, "speed_km_per_s": 3.7, "lifetime_ps": 8.1, "percent_of_heat": 3.9}, {"branch": 1, "at": "q = (1/5, 0, 1/3)", "equivalent_wavevectors": 6, "frequency_cm-1": 35, "speed_km_per_s": 3.8, "lifetime_ps": 7.2, "percent_of_heat": 3.7}, {"branch": 3, "at": "q = (1/5, 0, 0)", "equivalent_wavevectors": 6, "frequency_cm-1": 56, "speed_km_per_s": 4.9, "lifetime_ps": 2.7, "percent_of_heat": 2.8}, {"branch": 3, "at": "q = (0, 0, 1/3)", "equivalent_wavevectors": 2, "frequency_cm-1": 31, "speed_km_per_s": 6.0, "lifetime_ps": 10, "percent_of_heat": 2.7}], "heat_capacity_weighted_anharmonic_linewidth_percent_of_frequency": 3.2, "cubic_forces_at_classical_thermal_displacements_percent_of_harmonic": 13, "four_phonon_percent_of_heat_carrying_phonons_scattering": null, "tunnelling_percent_of_conductivity": null}, "ground_state": {"method": "r²SCAN", "program": "dft", "energy_above_hull_meV_per_atom": 0, "magnetic_order": "none"}, "notes_on_the_results": {"notes": ["The isotopes' scattering is by Tamura's formula, with each atom's density of modes from our own sum over 9,523 wavevectors, in place of phono3py's widths.", "The four-phonon rates are our own sum of the golden rule. Beside the quartic constants, their amplitude has the cubic ones in second order, which cancel much of the quartic term where stiff bonds swing.", "Resonances, which the three-phonon rates already count, are subtracted from the four-phonon ones, and a rate that then falls below zero is set to zero.", "The values along a and b aren't settled, since in the relaxation-time approximation they change by 36% between a coarser mesh of phonons and this one.", "The bulk crystal's mean conductivity isn't settled, since in the relaxation-time approximation it changes by 23% between a coarser mesh of phonons and this one. That goes for the figures that rest on it too, and the value in grains and the shares of the heat are only rough.", "The conductivity along c may not be converged, since the mesh of phonons has no more wavevectors along c than the coarser one that checks it.", "The conductivity would be 11% higher without four-phonon scattering, and unchanged in the relaxation-time approximation.", "Our own correction for the longest sound waves, which phono3py's mesh samples poorly, gives 9% of the conductivity.", "Tunnelling isn't calculated again for the mean values without four-phonon scattering, with one isotope of each element and in grains, but is held at 0.54 W/(m K).", "By the fitted force constants, the lowest optical mode at Γ is 63 cm⁻¹, with 86% of its kinetic energy on O (44% on O4 and 22% on O1); and the lowest mode of the waves that double the cell, at q = (1/2, 0, 1/2), is 47 cm⁻¹, with 61% of its kinetic energy on O (20% on O4 and 17% on O1), 21% on Zr (15% on Zr2) and 11% on P.", "A separate calculation of its harmonic spectrum, by frozen waves, found no imaginary mode at its own wavevectors."]}, "run_times": {"this_property": ["Drawing of randomly displaced supercells: 4 s on 4 vCPUs (AMD EPYC).", "r²SCAN single point, 52 runs: from 9 s (105 atoms, 2 k-points) to 51 s (175 atoms, 4 k-points) on 16 vCPUs (AMD EPYC), summing to 19 min.", "r²SCAN DFPT permittivity and Born charges with their ground state (35 atoms, 25 k-points, further k-points of its own for the field's response): 26 s on 16 vCPUs (AMD EPYC).", "phono3py and our own script, phonon Boltzmann transport with three-phonon scattering and randomly sampled four-phonon processes, after a fit of force constants to given forces (35 atoms, 225 three-phonon q-points): 18 min on 16 vCPUs (AMD EPYC).", "Together these used 10 vCPU-hours."]}}